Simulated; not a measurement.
{"material": "Mo₂N on Ga₂AsSb(001)", "family": "metallic compounds on III–V and II–VI semiconductors", "design": {"semiconductor": "Ga2AsSb", "face": "(001)", "contact": "Mo2N"}, "name": "Mo₂N on Ga₂AsSb(001)", "semiconductor": "Ga2AsSb", "semiconductor_face": "(001)", "contact": "Mo2N", "contact_structure": "relaxed from COD 1541975", "contact_space_group": "I4_1/amd", "spin": "none, so any magnetic order is left out", "terminating_element": null, "segregated_element": null, "method": "Periodic cells of alternating semiconductor and contact, each with two interfaces and its own orientation of the contact, which takes the strain. The learned potential PET-MAD chose each cell's endings and arrangement. Our DFT code then relaxed all but the semiconductor's middle in r²SCAN (PAW, 480 eV). A barrier joins r²SCAN's Fermi level to the bulk's HSE06 band edges through the electrostatic potential in that middle, with spin–orbit coupling in the valence edge. It and the interface energy are means of the cell's two interfaces. The interface energy is against the bulk semiconductor and the strained contact, whose strain energy is the learned potential's, at the chemical potentials given, which are in the middle of any range that is left free, and against the pure element for any added atoms. That with no reservoir has each cell at the potentials that favour it least, of those that the two crystals allow with the difference between the two mixed elements held as given. A relaxation has settled once its forces are under 0.12 eV/Å and the next step promises under 0.03 eV, or once they are under 0.35 eV/Å and two steps have gained under 0.03 eV.", "check_against_measurements": {"summary": "This method failed its comparison with measurements on such contacts. Against 47 published barriers of cleanly laid contacts on III–V crystals, nearly all pure metals and two on an antimony-covered face, it was 0.30 eV off (root mean square), and 0.19 eV too low on average. The difference between two contacts on one crystal was 0.22 eV off, which is worse than the 0.17 eV of predicting none, though the difference between two semiconductors under one metal did beat that. These compounds, the ordered alloys and interface energies are unchecked. So these values are this method's, and aren't known to be a real contact's.", "properties": {}}, "notes": ["with one cell, the barrier is that of the arrangement found, and another search could give a different one", "arsenic's chemical potential is against its layers as r²SCAN relaxed them, which lie much further apart than in grey arsenic", "every interface is clean and at 0 K; the search lets the outer 3 to 4 Å of each crystal mix, which for a reactive metal can take up most or all of the contact, as that may be only 11 Å thick", "the search is short and can miss the lowest arrangement, and the barriers have no image lowering or band bending", "the k-mesh is shifted to leave out the zone's centre, so states at a band's very edge aren't sampled; a negative barrier means that the Fermi level lies in the band, and its size is rough", "VASP supplied the band edges' small steps from the k-mesh to the true extrema, and the spin–orbit shift", "the two mixed elements' chemical potentials differ as the energies of formation of GaAs and GaSb do, or as nearly as the contact allows", "Ga₂AsSb is an ordered crystal, which stands for the alloy with equal parts", "a parent compound's calculated gap is 0.2 to 0.4 eV too narrow, so this crystal's is probably narrower than the real alloy's"], "caution": "Some of these results are doubtful; see the notes after them.", "electron_barrier_eV": 0.01, "hole_barrier_eV": 0.4, "hse06_band_gap_eV": 0.41, "interface_energy_J_per_m2": 0.69, "interface_energy_with_no_reservoir_J_per_m2": 0.78, "values_are": "means over the cells", "cells_without_a_result": 0, "barrier_standard_error_eV": 0.14, "barrier_standard_error_is": "from the 0.14 eV by which such a contact's cells usually scatter", "chemical_potentials_against_the_elements_eV": {"Ga": -0.2, "As": -0.63, "Sb": -0.2, "Mo": -0.24, "N": -0.48}, "cells": [{"contact_face": "(001)", "contact_strains_percent": [-1.9, -1.9], "area_angstrom2": 69.7, "formula": "As16Ga28Mo64N32Sb16", "electron_barrier_eV": 0.01, "hole_barrier_eV": 0.4, "interface_energy_J_per_m2": 0.69, "k_mesh": [4, 4, 1], "largest_force_eV_per_angstrom": 0.118, "relaxation_settled": true, "thickest_mixed_layer_angstrom": 0.0, "contact_atoms": 96, "contact_atoms_over_3.6_angstrom_from_the_semiconductors": 72, "structure_from_the_learned_potential": {"lattice_angstrom": [[8.351, 0.0, 0.0], [0.0, 8.351, 0.0], [0.005, 2.052, 38.831]], "species": ["N", "N", "N", "N", "Mo", "Mo", "Mo", "Mo", "Mo", "Mo", "Mo", "Mo", "Mo", "Mo", "Mo", "Mo", "Mo", "Mo", "Mo", "Mo", "N", "N", "N", "N", "Sb", "Sb", "Sb", "Sb", "Ga", "Ga", "Ga", "Ga", "As", "As", "As", "As", "Ga", "Ga", "Ga", "Ga", "Sb", "Sb", "Sb", "Sb", "Ga", "Ga", "Ga", "Ga", "As", "As", "As", "As", "Ga", "Ga", "Ga", "Ga", "Sb", "Sb", "Sb", "Sb", "Ga", "Ga", "Ga", "Ga", "As", "As", "As", "As", "Ga", "Ga", "Ga", "Ga", "Sb", "Sb", "Sb", "Sb", "Ga", "Ga", "Ga", "Ga", "As", "As", "As", "As", "N", "N", "N", "N", "Mo", "Mo", "Mo", "Mo", "Mo", "Mo", "Mo", "Mo", "Mo", "Mo", "Mo", "Mo", "Mo", "Mo", "Mo", "Mo", "N", "N", "N", "N", "N", "N", "N", "N", "Mo", "Mo", "Mo", "Mo", "Mo", "Mo", "Mo", "Mo", "Mo", "Mo", "Mo", "Mo", "Mo", "Mo", "Mo", "Mo", "N", "N", "N", "N", "N", "N", "N", "N", "Mo", "Mo", "Mo", "Mo", "Mo", "Mo", "Mo", "Mo", "Mo", "Mo", "Mo", "Mo", "Mo", "Mo", "Mo", "Mo", "N", "N", "N", "N"], "cartesian_positions_angstrom": [[2.091, 2.121, -14.334], [6.267, 2.12, -14.333], [2.091, 6.297, -14.334], [6.267, 6.298, -14.334], [6.268, 4.21, -14.185], [2.092, 4.21, -14.181], [2.092, 0.034, -14.18], [6.268, 0.034, -14.176], [8.356, 2.109, -14.089], [4.18, 6.285, -14.089], [8.356, 6.284, -14.088], [4.18, 2.108, -14.088], [8.354, 4.209, -12.307], [4.179, 4.217, -12.307], [4.178, 0.034, -12.302], [8.355, 0.041, -12.302], [2.092, 2.1, -12.232], [2.096, 6.274, -12.232], [6.268, 6.277, -12.232], [6.271, 2.097, -12.232], [6.263, 4.186, -12.109], [2.088, 4.186, -12.105], [2.088, 0.011, -12.104], [6.264, 0.011, -12.099], [0.005, 6.274, -10.255], [4.18, 2.1, -10.255], [0.005, 2.101, -10.253], [4.18, 6.273, -10.253], [8.35, 4.187, -8.649], [4.176, 0.011, -8.652], [8.351, 8.36, -8.652], [4.176, 4.185, -8.649], [6.264, 8.356, -7.288], [6.264, 4.18, -7.287], [2.088, 0.005, -7.289], [2.088, 4.18, -7.289], [6.264, 6.268, -5.907], [6.264, 2.093, -5.907], [2.088, 6.269, -5.907], [2.088, 2.093, -5.907], [8.351, 6.264, -4.326], [0.0, 2.088, -4.326], [4.176, 6.264, -4.326], [4.176, 2.088, -4.326], [0.0, 0.0, -2.748], [0.0, 4.176, -2.748], [4.176, 0.0, -2.748], [4.176, 4.176, -2.748], [6.264, 8.351, -1.374], [6.264, 4.176, -1.374], [2.088, 0.0, -1.374], [2.088, 4.176, -1.374], [6.264, 6.264, 0.0], [6.264, 2.088, 0.0], [2.088, 6.264, 0.0], [2.088, 2.088, 0.0], [8.351, 6.264, 1.579], [0.0, 2.088, 1.579], [4.176, 6.264, 1.579], [4.176, 2.088, 1.579], [0.0, 0.0, 3.158], [0.0, 4.176, 3.158], [4.176, 0.0, 3.158], [4.176, 4.176, 3.158], [6.264, 8.351, 4.531], [6.264, 4.176, 4.531], [2.088, 0.0, 4.531], [2.088, 4.176, 4.531], [6.26, 6.264, 5.909], [6.26, 2.089, 5.908], [2.084, 6.264, 5.906], [2.084, 2.089, 5.906], [-0.002, 2.082, 7.495], [-0.001, 6.258, 7.496], [4.169, 2.082, 7.496], [4.169, 6.258, 7.496], [0.014, 4.169, 9.056], [0.013, -0.006, 9.056], [4.188, -0.006, 9.056], [4.188, 4.169, 9.056], [2.098, -0.008, 10.478], [6.273, 4.168, 10.478], [2.098, 4.166, 10.479], [6.273, 8.341, 10.479], [0.004, 6.255, 12.027], [4.18, 2.08, 12.027], [0.004, 2.079, 12.027], [4.18, 6.255, 12.027], [2.095, 6.255, 12.156], [2.095, 2.079, 12.156], [6.271, 6.254, 12.156], [6.271, 2.08, 12.156], [4.218, -0.007, 12.249], [4.219, 4.168, 12.249], [0.042, 4.168, 12.249], [0.044, -0.007, 12.249], [6.28, 0.005, 14.081], [6.28, 4.174, 14.081], [2.104, 4.18, 14.081], [2.104, -0.002, 14.081], [0.005, 6.253, 14.109], [4.176, 6.253, 14.109], [4.181, 2.077, 14.109], [0.0, 2.077, 14.109], [4.186, 4.165, 14.328], [4.187, 8.34, 14.328], [0.011, 4.165, 14.328], [0.011, -0.011, 14.328], [6.276, -0.01, 16.194], [6.276, 4.167, 16.194], [2.1, -0.009, 16.194], [2.1, 4.166, 16.194], [6.276, 6.257, 16.38], [6.276, 2.081, 16.377], [2.1, 6.257, 16.377], [2.1, 2.081, 16.38], [4.189, -0.009, 16.452], [4.189, 4.167, 16.452], [0.013, -0.009, 16.452], [0.013, 4.167, 16.452], [4.188, 6.257, 18.202], [4.188, 2.082, 18.201], [0.012, 6.257, 18.202], [0.012, 2.082, 18.201], [2.1, -0.006, 18.301], [2.1, 4.17, 18.301], [6.275, -0.006, 18.301], [6.275, 4.169, 18.301], [2.097, 2.08, 18.492], [2.097, 6.256, 18.492], [6.273, 2.08, 18.491], [6.273, 6.256, 18.493], [4.186, 2.081, 20.319], [4.186, 6.257, 20.32], [0.01, 2.081, 20.319], [0.01, 6.257, 20.32], [4.186, -0.004, 20.52], [4.186, 4.171, 20.521], [0.01, -0.004, 20.521], [0.01, 4.171, 20.52], [2.099, 2.082, 20.604], [2.099, 6.257, 20.604], [6.275, 2.082, 20.603], [6.275, 6.257, 20.604], [2.098, -0.003, 22.375], [2.098, 4.172, 22.375], [6.274, -0.006, 22.375], [6.274, 4.175, 22.375], [0.012, 2.082, 22.425], [0.01, 6.259, 22.427], [4.185, 2.083, 22.425], [4.187, 6.258, 22.427], [0.007, 4.169, 22.628], [0.007, -0.006, 22.63], [4.183, 4.169, 22.63], [4.183, -0.006, 22.628]]}, "structure_relaxed_in_r2scan": {"lattice_angstrom": [[8.351, 0.0, 0.0], [0.0, 8.351, 0.0], [0.006, 2.089, 38.992]], "species": ["N", "N", "N", "N", "Mo", "Mo", "Mo", "Mo", "Mo", "Mo", "Mo", "Mo", "Mo", "Mo", "Mo", "Mo", "Mo", "Mo", "Mo", "Mo", "N", "N", "N", "N", "Sb", "Sb", "Sb", "Sb", "Ga", "Ga", "Ga", "Ga", "As", "As", "As", "As", "Ga", "Ga", "Ga", "Ga", "Sb", "Sb", "Sb", "Sb", "Ga", "Ga", "Ga", "Ga", "As", "As", "As", "As", "Ga", "Ga", "Ga", "Ga", "Sb", "Sb", "Sb", "Sb", "Ga", "Ga", "Ga", "Ga", "As", "As", "As", "As", "Ga", "Ga", "Ga", "Ga", "Sb", "Sb", "Sb", "Sb", "Ga", "Ga", "Ga", "Ga", "As", "As", "As", "As", "N", "N", "N", "N", "Mo", "Mo", "Mo", "Mo", "Mo", "Mo", "Mo", "Mo", "Mo", "Mo", "Mo", "Mo", "Mo", "Mo", "Mo", "Mo", "N", "N", "N", "N", "N", "N", "N", "N", "Mo", "Mo", "Mo", "Mo", "Mo", "Mo", "Mo", "Mo", "Mo", "Mo", "Mo", "Mo", "Mo", "Mo", "Mo", "Mo", "N", "N", "N", "N", "N", "N", "N", "N", "Mo", "Mo", "Mo", "Mo", "Mo", "Mo", "Mo", "Mo", "Mo", "Mo", "Mo", "Mo", "Mo", "Mo", "Mo", "Mo", "N", "N", "N", "N"], "cartesian_positions_angstrom": [[2.089, 2.081, -14.467], [6.265, 2.081, -14.467], [2.09, 6.257, -14.467], [6.265, 6.258, -14.467], [6.264, 4.167, -14.312], [2.09, 4.168, -14.31], [2.088, -0.008, -14.31], [6.266, -0.008, -14.308], [8.353, 2.08, -14.197], [4.177, 6.256, -14.197], [8.353, 6.252, -14.197], [4.177, 2.077, -14.197], [8.352, 4.18, -12.475], [4.177, 4.174, -12.476], [4.177, 0.005, -12.475], [8.353, -0.002, -12.476], [2.09, 2.096, -12.338], [2.088, 6.27, -12.339], [6.265, 6.272, -12.338], [6.264, 2.094, -12.338], [6.264, 4.182, -12.246], [2.09, 4.182, -12.244], [2.089, 0.006, -12.245], [6.266, 0.006, -12.242], [0.001, 6.269, -10.322], [4.176, 2.094, -10.322], [0.001, 2.095, -10.322], [4.176, 6.27, -10.322], [8.352, 4.181, -8.688], [4.177, 0.006, -8.688], [8.352, 8.358, -8.689], [4.176, 4.182, -8.688], [6.265, 8.355, -7.304], [6.264, 4.179, -7.305], [2.089, 0.004, -7.304], [2.089, 4.179, -7.304], [6.264, 6.266, -5.915], [6.264, 2.091, -5.915], [2.088, 6.267, -5.915], [2.088, 2.091, -5.915], [8.351, 6.264, -4.326], [0.0, 2.088, -4.326], [4.176, 6.264, -4.326], [4.176, 2.088, -4.326], [0.0, 0.0, -2.748], [0.0, 4.176, -2.748], [4.176, 0.0, -2.748], [4.176, 4.176, -2.748], [6.264, 8.351, -1.374], [6.264, 4.176, -1.374], [2.088, 0.0, -1.374], [2.088, 4.176, -1.374], [6.264, 6.264, 0.0], [6.264, 2.088, 0.0], [2.088, 6.264, 0.0], [2.088, 2.088, 0.0], [8.351, 6.264, 1.579], [0.0, 2.088, 1.579], [4.176, 6.264, 1.579], [4.176, 2.088, 1.579], [0.0, 0.0, 3.158], [0.0, 4.176, 3.158], [4.176, 0.0, 3.158], [4.176, 4.176, 3.158], [6.264, 8.351, 4.531], [6.264, 4.176, 4.531], [2.088, 0.0, 4.531], [2.088, 4.176, 4.531], [6.265, 6.264, 5.912], [6.264, 2.088, 5.912], [2.089, 6.264, 5.913], [2.089, 2.088, 5.913], [0.001, 2.089, 7.495], [0.001, 6.265, 7.496], [4.178, 2.089, 7.496], [4.178, 6.264, 7.495], [0.004, 4.176, 9.069], [0.004, 0.001, 9.069], [4.18, 0.001, 9.069], [4.18, 4.177, 9.069], [2.092, 0.0, 10.514], [6.268, 4.176, 10.513], [2.092, 4.176, 10.514], [6.268, 8.352, 10.514], [0.007, 6.264, 12.132], [4.183, 2.088, 12.132], [0.007, 2.088, 12.132], [4.183, 6.264, 12.132], [2.095, 6.262, 12.268], [2.095, 2.086, 12.268], [6.271, 6.262, 12.268], [6.271, 2.086, 12.268], [4.182, -0.0, 12.369], [4.182, 4.176, 12.369], [0.007, 4.176, 12.369], [0.006, 0.0, 12.369], [6.271, 0.003, 14.168], [6.271, 4.179, 14.168], [2.095, 4.178, 14.168], [2.095, 0.003, 14.168], [0.008, 6.25, 14.211], [4.184, 6.25, 14.211], [4.183, 2.075, 14.212], [0.008, 2.075, 14.211], [4.183, 4.163, 14.451], [4.183, 8.338, 14.451], [0.008, 4.163, 14.451], [0.008, -0.013, 14.451], [6.271, -0.012, 16.28], [6.271, 4.164, 16.28], [2.096, -0.012, 16.28], [2.095, 4.164, 16.28], [6.272, 6.252, 16.42], [6.272, 2.077, 16.42], [2.096, 6.252, 16.42], [2.096, 2.077, 16.419], [4.183, -0.02, 16.564], [4.183, 4.156, 16.564], [0.008, -0.02, 16.564], [0.008, 4.156, 16.564], [4.184, 6.247, 18.251], [4.184, 2.071, 18.25], [0.008, 6.247, 18.251], [0.008, 2.071, 18.25], [2.095, -0.013, 18.422], [2.095, 4.162, 18.422], [6.271, -0.014, 18.422], [6.271, 4.162, 18.422], [2.095, 2.074, 18.551], [2.095, 6.25, 18.552], [6.271, 2.074, 18.551], [6.271, 6.25, 18.552], [4.183, 2.073, 20.378], [4.183, 6.249, 20.379], [0.008, 2.073, 20.378], [0.008, 6.249, 20.379], [4.184, -0.015, 20.536], [4.184, 4.161, 20.536], [0.008, -0.015, 20.536], [0.008, 4.161, 20.536], [2.096, 2.076, 20.662], [2.096, 6.252, 20.662], [6.271, 2.076, 20.662], [6.271, 6.251, 20.663], [2.096, -0.015, 22.413], [2.096, 4.161, 22.413], [6.271, -0.015, 22.413], [6.271, 4.161, 22.413], [0.008, 2.083, 22.491], [0.007, 6.258, 22.492], [4.183, 2.082, 22.491], [4.184, 6.258, 22.492], [0.008, 4.17, 22.664], [0.008, -0.005, 22.664], [4.183, 4.17, 22.664], [4.183, -0.005, 22.664]]}}], "notes_on_the_results": {"notes": ["in cell 1 the two interfaces together are rich in the semiconductor's anions, as the search could choose among a face's endings and add atoms; a real contact with fewer to draw on could have another barrier", "at electron barriers under 0.19 eV the Fermi level is inside r²SCAN's own conduction band, whose electrons may hold the barrier up", "the search could add or remove atoms at the chemical potentials given, as if from a reservoir, and the interface energy includes what that gained; had the two crystals been their only source, with pure elements left over or the alloy's proportions shifted, the same cells would give 0.78 J/m², or less if those elements reacted in turn", "the learned potential has this contact's own cell up to 4% from r²SCAN's, so its choice of cells, and the strain energy that the interface energy rests on, are less sure", "along (001) this ordered alloy is a stack of pure planes, and the search tried only three of each face's four endings, so which parent compound's layer meets the contact, and a surplus of up to a plane, may come from that limit or from only a slight preference"]}, "run_times": ["structure search with the learned potential PET-MAD, 4 runs (145 to 209 atoms): 626 to 906 s each on 16 vCPUs (AMD EPYC).", "r²SCAN relaxation in our DFT code (156 atoms): 187 s on 16 vCPUs (AMD EPYC).", "r²SCAN single point in our DFT code (156 atoms): 1,616 s on 16 vCPUs (Intel Xeon)."]}